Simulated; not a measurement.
{"formula": "CuZn3W4O16", "space_group": "P2", "property": "relaxed structure and formation energy", "method": {"name": "r²SCAN", "program": "dft", "known_error": "On oxides and halides in our tests, it missed measured formation enthalpies by 0.07 eV per atom and volumes by 1% on average. Its competing phases and elements may have used any of our builds. Put on one zero, their energies agreed within 0.13 meV per atom in nine of ten, but about one magnetic run in fifty ended in another state."}, "notes": ["A learned potential took the relaxation's first steps, and DFT finished it. No distortion of lower symmetry was looked for, except any that an order of spins or orbitals brings, so the crystal may be unstable against one.", "The values with spin–orbit coupling rest on a further run, with no atom moved and the spins started along c. All the others leave it out.", "The hull is built from a list of measured and predicted phases of these elements, in the same method. Most of those were relaxed by a learned potential and then loosely by DFT, which in a few left the potential's cell as it was.", "In our tests the cohesive energies of 22 transition metals missed by 0.4 eV per atom on average, and a compound carries its elements' errors in proportion.", "A label such as Zn1 counts that element's sites, in the structure's order.", "The formation energy is relative to fcc Cu, hcp Zn, bcc W and O₂ molecules.", "Our list of phases has no other structure of this formula, so none was compared.", "The relaxed crystal is itself among the listed phases, one from the Materials Project.", "r²SCAN can choose the wrong magnetic order, or give one to a crystal that really has none."], "caution": "Some of these results are doubtful; see the notes after them.", "structure": {"cell": {"a": 6.669, "b": 5.762, "c": 6.846, "beta": 92.61}, "sites": [["Cu", "1a", 0, 0.0085, 0], ["Zn", "1d", 0.5, 0.0178, 0.5], ["Zn", "2e", 0.2509, 0.6549, 0.7489], ["W", "1b", 0, 0.1535, 0.5], ["W", "1c", 0.5, 0.1592, 0], ["W", "2e", 0.2494, 0.519, 0.251], ["O", "2e", 0.0422, 0.7095, 0.2008], ["O", "2e", 0.0495, 0.2314, 0.2374], ["O", "2e", 0.2038, 0.4424, 0.5152], ["O", "2e", 0.2068, 0.9609, 0.5514], ["O", "2e", 0.2859, 0.9719, 0.9547], ["O", "2e", 0.2991, 0.445, 0.9861], ["O", "2e", 0.4552, 0.2333, 0.2645], ["O", "2e", 0.4558, 0.7142, 0.2988]], "relaxed_in": "r²SCAN", "before_relaxation": {"source": "a calculated one from the Materials Project", "space_group": "P2", "cell": {"a": 6.765, "b": 5.826, "c": 7.029, "beta": 93.26}, "sites": [["Cu", "1a", 0, 0, 0], ["Zn", "1d", 0.5, 0.0078, 0.5], ["Zn", "2e", 0.2481, 0.6616, 0.7481], ["W", "1b", 0, 0.1604, 0.5], ["W", "1c", 0.5, 0.1631, 0], ["W", "2e", 0.2476, 0.5095, 0.2507], ["O", "2e", 0.0416, 0.7116, 0.1964], ["O", "2e", 0.0485, 0.2326, 0.239], ["O", "2e", 0.2006, 0.4432, 0.5167], ["O", "2e", 0.2063, 0.9609, 0.5543], ["O", "2e", 0.288, 0.966, 0.9502], ["O", "2e", 0.3015, 0.442, 0.9837], ["O", "2e", 0.4536, 0.2285, 0.2635], ["O", "2e", 0.4578, 0.7102, 0.301]]}}, "values": {"formation_energy_eV_per_atom": -2.048, "energy_above_hull_meV_per_atom": 7, "cohesive_energy_eV_per_atom": 5.62, "band_gap_eV": 0.69, "density_g_per_cm3": 7.91, "volume_Å3_per_atom": 10.95, "magnetic_order": "ferromagnetic", "kind_of_order_is_decided_in_this_method": false, "net_moment_μB_per_formula_unit": 1.0, "formation_energy_with_spin_orbit_eV_per_atom": -2.039, "band_gap_with_spin_orbit_eV": 0.68, "dimensions_of_bonding": 3, "is_polar": true, "nearest_neighbours_Å": {"W–O": 1.79, "Cu–O": 1.96, "Zn–O": 2.02}, "neighbours": {"Cu": "6 O (2 at 1.96, 2 at 2.09 and 2 at 2.21 Å) [CuO₆ octahedron, uneven bonds, angles 78 to 104°]", "Zn1 and Zn2": "6 O at 2.02 to 2.31 Å [ZnO₆ octahedron, uneven bonds, angles 76 to 106°]", "W1": "6 O (2 at 1.79, 2 at 1.90 and 2 at 2.15 Å) [WO₆ octahedron, uneven bonds, angles 74 to 104°]", "W2 and W3": "6 O at 1.79 to 2.14 Å [WO₆ octahedron, uneven bonds, angles 74 to 107°]", "O1": "1 W at 1.79 Å, 1 Zn at 2.02 Å and 1 Cu at 2.21 Å", "O2": "2 W at 1.90 and 2.13 Å and 1 Cu at 2.09 Å", "O3 and O7": "2 W (1 at 1.90 and 1 at 2.14 to 2.15 Å) and 1 Zn at 2.03 to 2.05 Å", "O4 and O8": "1 W at 1.79 to 1.80 Å and 2 Zn at 2.03 to 2.24 Å", "O5": "1 W at 1.81 Å, 1 Cu at 1.96 Å (W–O–Cu 133°) and 1 Zn at 2.31 Å", "O6": "2 W at 1.91 and 2.12 Å and 1 Zn at 2.04 Å"}, "shortest_distances_of_other_pairs_Å": {"Cu–Zn": 3.19, "Zn–Zn": 3.21, "W–W": 3.21, "Zn–W": 3.42, "Cu–W": 3.45}, "lowest_mixture_of_other_formulas": [{"formula": "ZnWO4", "space_group": "P2/c", "share_of_atoms": 0.75, "formation_energy_eV_per_atom": -2.141, "structure_is_from": "the Materials Project"}, {"formula": "WO3", "space_group": "Pbcn", "share_of_atoms": 0.167, "formation_energy_eV_per_atom": -2.313, "structure_is_from": "the Materials Project"}, {"formula": "CuO", "space_group": "C2/c", "share_of_atoms": 0.083, "formation_energy_eV_per_atom": -0.771, "structure_is_from": "the Materials Project"}], "energy_above_that_mixture_meV_per_atom": 7}, "notes_on_the_results": {"notes": ["Another state ties with parallel spins, which are shown by convention.", "The lowest orders that were compared lie within 1 meV per magnetic atom of each other, so in this method the crystal would order only below about 10 K, if at all, unless other pairs of spins couple more strongly.", "In a separate calculation of its elastic constants at 0 K, a strain lowered the structure's energy, so it came out mechanically unstable. These values are for it undistorted.", "Through its 6 O, Cu shares edges with 2 Zn, and corners with 8 W. Through its 6 O, Zn1 shares edges with 2 Zn, and corners with 8 W. Through its 6 O, Zn2 shares edges with 1 Cu and 1 Zn, and corners with 8 W. Through its 6 O, each W shares edges with 2 W, and corners with 2 Cu and 6 Zn.", "The magnetic order is undecided, since the lowest states are too close to rank with confidence.", "The gap depends on the order: in r²SCAN and on the same k-points, another state, with opposed spins and no net moment, has a gap that is 0.14 eV wider.", "Whether the band gap is direct is left open, since the calculated cell is nearly 2 copies of a smaller one, whose bands it folds together.", "Without a U, the gap in r²SCAN of a compound with moments on an open d shell can be several times too narrow."]}, "run_times": {"relaxation_and_ground_state": ["The learned potential PET-MAD, first guess at the structure, which DFT may not use (24 atoms): 14 s on 4 vCPUs (AMD EPYC).", "r²SCAN single point, 2 runs (24 atoms): 27 s (72 k-points, light settings) and 37 s (36 k-points, spin-polarised) on 4 vCPUs (AMD EPYC).", "r²SCAN single point, 17 runs (spin-polarised): from 15 s (24 atoms, 80 k-points, light settings) to 1.8 min (48 atoms, 80 k-points) on 16 vCPUs (AMD EPYC), summing to 11 min.", "r²SCAN relaxation (24 atoms, 80 k-points, spin-polarised, 7 steps): 92 s on 16 vCPUs (AMD EPYC).", "r²SCAN single point with band energies, 4 runs (24 atoms, spin-polarised): from 20 s (48 k-points, bands at 17 k-points) to 82 s (160 k-points, bands at 156 k-points) on 16 vCPUs (AMD EPYC), summing to 3.2 min.", "r²SCAN+SOC single point with band energies (24 atoms, 48 k-points, bands at 17 k-points): 3.9 min on 16 vCPUs (AMD EPYC).", "Together these used 5.2 vCPU-hours."]}}